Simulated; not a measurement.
{"subject": "Diffusion of one Ru adatom on Cu(100) with Zr in a quarter of its top layer", "series": ["Adatoms on Cu(100) with Zr in a quarter of its top layer, in which the adatom changes", "Ru adatoms on Cu(100), with a solute in a quarter of its top layer, in which the solute changes"], "substrate": "The cell has Cu₇₆Zr₄ and one adatom, in 10.07 × 10.07 Å at 90°, and is 22.6 Å high. It was cut from the fcc crystal (a = 3.561 Å in r²SCAN+rVV10), with close-packed rows along x, and its lowest 32 atoms are held. The added element's arrangement is a chosen model, p(2×2), and wasn't compared with others, such as mixed, clustered or misfitted ones. The clean slab was relaxed in each semilocal method, also from one random shake, which found nothing lower by over 0.02 eV. The lowest site's slab was also relaxed without its adatom. That found nothing lower in PBEsol and RPBE. It ended under that clean slab, by 0.03 eV in r²SCAN+rVV10 (with atoms moved by up to 0.4 Å). So there adsorption energies count from that reconstructed layer, which this cell's size may select, and whose arrangement the site may or may not share. The clean surface's other values, the changes from it and the names of places are of the first structure. No other reconstruction was tried, whatever the real face does.", "method": {"r²SCAN+rVV10": "Plane-wave PAW in the DFT code, with a cutoff of 450 eV (the middle of a smooth one), 3 × 3 k-points centred on Γ, Gaussian smearing of 0.15 eV extrapolated to zero, and a dipole correction. Spin is collinear, with a free moment. Each site and saddle is converged to 0.03 eV/Å on DFT's own forces, and each saddle's DFT curvature along its path is negative or nearly zero, unless a doubt says otherwise. Forces had an SCF tolerance of 1e-6 eV an atom, which is looser than the default. Each energy had the default, and the program's search for lower electronic states.", "PBEsol": "Converged in the same way at its own lattice constant (+0.1%), with a cutoff of 420 eV. r²SCAN+rVV10's points didn't give its barriers, so it had a search of its own, from those paths.", "RPBE": "Converged in the same way at its own lattice constant (+3.2%), with a cutoff of 420 eV. r²SCAN+rVV10's points didn't give its barriers, so it had a search of its own, from those paths.", "search": "The learned potential PET-MAD-S v1.6.0, corrected to this case's 62 r²SCAN+rVV10 points, proposed the structures. From 9 unlike places it found 3 sites and traced 23 paths between sites, and 6 exchanges with one surface atom, of which DFT followed the lowest if it came within about 0.6 eV of the hops. Every energy here is DFT's, but which sites a saddle joins, and the stability of each point in other directions, rest on that corrected potential.", "left_out": "The energies have no zero-point or thermal part, and no spin–orbit coupling. The cell is neutral, and the surface has no defects but those named."}, "known_errors": ["No measurement on a strained, capped, alloyed or partly covered metal was compared. Against 87 measured barriers on flat faces, mostly of metals, r²SCAN+rVV10's median error is 26% (0.08 eV), more often too high than too low, which misses our mark of 20%. Between cases that share an adatom or a substrate and differ by over 0.1 eV, it has the right order in 169 of 186 pairs, with a mean error of 47% of the mean difference. The measurements have errors too, and those of different laboratories sometimes differ severalfold. On the 67 that all three have, the median errors are 25% in r²SCAN+rVV10, 26% in PBEsol and 19% in RPBE.", "Against 26 measured adsorption energies of metal atoms, nearly all on metals, r²SCAN+rVV10's median error is 26% (0.53 eV; always guessing the measured median gives 15%), and it binds too strongly in 21. That misses our mark of 10%.", "A harder search from other starts, begun on another potential, was made for 24 random cases of this sort. It changed none of 31 barriers by over 0.03 eV, and 2 more had a value in only one of the searches. Rearranged structures are only met by chance, and it met one over 0.1 eV below the usual search's lowest in 1 of those cases. In one its lowest site was 1.6 eV (20%) higher.", "In 15 random cases on flat metals, two more layers with a finer k-mesh and more vacuum changed barriers by a mean of 0.01 eV (2% of their mean size) and at most 0.03 eV, and adsorption energies by a mean of 0.04 eV (1% or less of their mean size) and at most 0.14 eV. In 1 case the larger cell gave no barrier. In one more the two cells' lowest sites were unlike structures, 2.8 eV apart.", "In 11 random cases on flat metals, a wider cell changed barriers by a mean of 0.01 eV (3% of their mean size) and at most 0.07 eV, and adsorption energies by a mean of 0.04 eV (1% of their mean size) and at most 0.11 eV. In one more the two cells' lowest sites were unlike structures, 1.1 eV apart."], "meanings": "An adsorption energy is from the clean slab and the free atom, and is negative where the atom binds. A barrier for hopping is the highest saddle on the lowest route that was found from the adatom's lowest site to a copy of it, less that site's energy. A structure counts as rearranged, and not as a site, if an atom of the slab has left its place, or if the adatom lies over 2 Å below where it would touch the slab from above (by covalent radii).", "doubts": ["Some of these results are doubtful; see the notes after them."], "energies_eV": {"barrier for hopping, in the easiest direction": {"PBEsol": 0.549, "RPBE": 0.527}, "adsorption energy": {"r²SCAN+rVV10": -5.47, "PBEsol": -6.455, "RPBE": -5.076}, "energy after an exchange, from the adatom's lowest site": {"r²SCAN+rVV10": -1.134}}, "not_found": ["The barrier for exchange with a surface atom isn't given in r²SCAN+rVV10, as its top has an endless row of the surface halfway slid, which only so small a cell allows.", "The barrier for exchange with a surface atom isn't given in PBEsol, as its path slides a whole endless row of the surface, which only so small a cell allows.", "The barrier for exchange with a surface atom isn't given in RPBE, as its top has an endless row of the surface halfway slid, which only so small a cell allows.", "The barrier for hopping in the easiest direction isn't given in r²SCAN+rVV10, as a structure that it uses has a whole endless row of the surface slid along, which only so small a cell allows.", "The adsorption energy in the rearranged structure isn't given in r²SCAN+rVV10, as a structure that it uses has a whole endless row of the surface slid along, which only so small a cell allows."], "agreement_between_methods": ["The barrier for hopping spans 0.022 eV among these 2 methods, or 4% of their mean size.", "The adsorption energy spans 1.379 eV among these 3 methods, or 24% of their mean size.", "They agree on the sign of each energy that more than one of them gives."], "sites_and_saddles_in_r²SCAN+rVV10": {"lowest site": {"place": "a fourfold hollow", "nearest_neighbours_A": "1 Zr at 2.19", "height_over_the_clean_slab's_outermost_atom_A": 1.2, "most_displaced_atom_of_the_slab": "Zr, by 0.50 Å", "adatom's_Bader_charge_e": -0.58, "adatom's_Hirshfeld_moment_muB": 0.0, "atoms_around_the_adatom_A": "Ru 0.00 0.00 0.00; Zr 1.56 -1.27 -0.86; Cu -1.10 -1.29 -1.75; Cu 1.18 1.30 -1.72; Cu -1.42 1.38 -1.61; Cu 0.00 0.04 -3.48; Zr -3.53 -0.89 -1.13"}, "saddle of the hop, whose barrier isn't given": {"energy_over_the_lowest_site_eV": 0.557, "nearest_neighbours_A": "1 Zr at 2.28", "height_over_the_clean_slab's_outermost_atom_A": 1.42, "most_displaced_atom_of_the_slab": "Zr, by 0.78 Å", "adatom's_Bader_charge_e": -0.7, "adatom's_Hirshfeld_moment_muB": 0.83, "cell's_moment_muB": 1.03, "adatom's_rough_share_of_the_motion_along_the_path": 0.24, "atoms_around_the_adatom_A": "Ru 0.00 0.00 0.00; Zr -2.01 -0.44 -0.99; Cu 0.27 -1.27 -2.03; Cu 0.01 1.64 -1.84; Zr 2.66 -0.51 -1.28; Cu 2.52 1.95 -1.96; Cu -2.55 1.95 -1.96; Cu -1.25 0.42 -3.62; Cu 1.30 0.42 -3.64; Cu -0.25 -3.60 -1.75"}, "saddle of the exchange, whose barrier isn't given": {"energy_over_the_lowest_site_eV": 0.093, "nearest_neighbours_A": "1 Zr at 2.27", "height_over_the_clean_slab's_outermost_atom_A": 0.95, "most_displaced_atom_of_the_slab": "Cu, by 1.14 Å, with its neighbours 1 Cu at 2.27, 1 Cu at 2.33, 1 Ru at 2.39, 1 Cu at 2.45, 1 Cu at 2.56, 1 Zr at 2.59, 1 Cu at 2.73, 1 Zr at 2.74 Å", "adatom's_Bader_charge_e": -0.67, "adatom's_Hirshfeld_moment_muB": 0.31, "cell's_moment_muB": 0.31, "adatom's_rough_share_of_the_motion_along_the_path": 0.07, "atoms_around_the_adatom_A": "Ru 0.00 0.00 0.00; Zr 2.00 0.80 -0.70; Cu -0.40 2.00 -1.23; Cu -1.44 -1.50 -1.34; Cu 1.22 -1.70 -1.39; Cu 0.16 -0.06 -2.93; Zr -2.72 0.89 -0.89; Cu -2.30 -0.21 -3.27; Cu -0.62 -3.67 -1.49; Cu 1.57 3.42 -1.54; Cu 0.43 2.35 -3.37; Cu 2.74 -0.28 -3.15"}, "end of the exchange": {"energy_over_the_lowest_site_eV": -1.134, "nearest_neighbours_A": "1 Zr at 2.41, 1 Cu at 2.48, 1 Cu at 2.51, 1 Cu at 2.53, 1 Zr at 2.56", "height_over_the_clean_slab's_outermost_atom_A": -0.28, "most_displaced_atom_of_the_slab": "Cu, by 2.17 Å, with its neighbours 1 Cu at 2.35, 1 Cu at 2.37, 1 Ru at 2.51, 1 Zr at 2.85, 1 Zr at 3.10 Å", "adatom's_Bader_charge_e": -0.69, "adatom's_Hirshfeld_moment_muB": 0.0, "atoms_around_the_adatom_A": "Ru 0.00 0.00 0.00; Zr 2.19 0.93 0.35; Cu 1.16 -0.43 -2.15; Cu -1.36 -1.40 1.58; Cu -1.38 -0.41 -2.08; Zr -2.36 0.96 0.34; Cu -0.08 2.61 0.08; Cu 0.04 -2.66 0.13; Cu 2.29 -1.59 -0.32; Cu 1.15 2.04 -1.99; Cu -2.72 -1.56 -0.33; Cu -1.32 2.07 -1.98; Cu 1.15 -2.96 -2.03; Cu -1.35 -2.92 -1.98; Cu -0.10 0.86 -3.83; Cu 3.65 -0.38 -1.97; Cu 2.34 3.45 -0.29; Cu -0.11 -1.69 -3.83"}, "other site 1": {"energy_over_the_lowest_site_eV": 0.009, "place": "a fourfold hollow", "nearest_neighbours_A": "1 Zr at 2.18", "height_over_the_clean_slab's_outermost_atom_A": 1.21, "most_displaced_atom_of_the_slab": "Zr, by 0.46 Å", "adatom's_Bader_charge_e": -0.58, "adatom's_Hirshfeld_moment_muB": 0.0, "change_in_the_work_function_eV": 0.0, "atoms_around_the_adatom_A": "Ru 0.00 0.00 0.00; Zr 1.42 1.43 -0.84; Cu 1.23 -1.18 -1.76; Cu -1.19 1.23 -1.76; Cu -1.39 -1.39 -1.63; Cu -0.01 -0.01 -3.51; Zr 1.19 -3.69 -1.23; Zr -3.69 1.20 -1.23"}, "rearranged structure": {"nearest_neighbours_A": "1 Zr at 2.42, 1 Zr at 2.43", "height_over_the_clean_slab's_outermost_atom_A": 1.12, "most_displaced_atom_of_the_slab": "Cu, by 2.73 Å, with its neighbours 1 Cu at 2.38, 1 Cu at 2.46, 1 Ru at 2.60, 2 Zr at 2.71 Å", "adatom's_Bader_charge_e": -0.78, "adatom's_Hirshfeld_moment_muB": 0.31, "cell's_moment_muB": 0.31, "atoms_around_the_adatom_A": "Ru 0.00 0.00 0.00; Zr 1.05 -1.86 -1.13; Zr 1.07 1.90 -1.08; Cu -1.47 1.20 -1.65; Cu 2.60 0.00 0.10; Cu -1.60 -1.36 -1.54; Cu -0.14 -0.10 -3.26; Cu 2.29 -0.12 -3.32; Cu 3.58 1.18 -1.71"}}, "in_the_other_searches": {"PBEsol": {"lowest site": {"place": "a fourfold hollow", "nearest_neighbours_A": "1 Zr at 2.20", "size_of_the_adatom's_moment_muB": 0.0}, "saddle of the easiest hop": {"nearest_neighbours_A": "1 Zr at 2.23", "size_of_the_adatom's_moment_muB": 0.0}}, "RPBE": {"lowest site": {"place": "a fourfold hollow", "nearest_neighbours_A": "1 Zr at 2.21", "size_of_the_adatom's_moment_muB": 0.0}, "saddle of the easiest hop": {"nearest_neighbours_A": "1 Zr at 2.22", "size_of_the_adatom's_moment_muB": 0.0}}}, "clean_surface": {"work_function_eV": {"r²SCAN+rVV10": 3.65, "PBEsol": 3.7, "RPBE": 3.53}, "top_layer's_d_band_centre_from_the_Fermi_level_eV": {"r²SCAN+rVV10": {"Cu": -2.87, "Zr": 0.55}}}, "free_atom": {"moment_muB": {"r²SCAN+rVV10": 4.0, "PBEsol": 4.0, "RPBE": 4.0}}, "notes_on_the_results": {"doubts": ["r²SCAN+rVV10 converged on a lower minimum than the one given, which the search's last paths don't include, so it may have missed a lower site.", "RPBE converged on a lower saddle than the one given, which the search's last paths don't include, so it may have missed a lower route.", "RPBE converged on a lower minimum than the one given, which the search's last paths don't include, so it may have missed a lower site.", "The search met a structure in which the atom has gone beneath the surface, or displaced or reacted with its atoms, and which is 0.80 eV lower in r²SCAN+rVV10, 1.15 eV lower in PBEsol and 1.48 eV lower in RPBE. So any barriers are those of a metastable adatom, and the barrier to that structure, which wasn't calculated, may be lower.", "In RPBE a path between sites that is lower than the hop leads down into a rearranged structure, on the corrected potential. It wasn't counted as a hop, so the atom may well sink or react before it hops, and no rates are given.", "At the lowest site an atom far from the adatom has moved by 0.4 Å, so its energy probably depends on the cell's size."]}, "run_times": ["r²SCAN+rVV10 relaxation of a bulk metal in the DFT code (1 atoms): 8 s on 8 vCPUs (AMD EPYC).", "r²SCAN+rVV10 relaxation of a clean slab (80 atoms): 430 s on 16 vCPUs (AMD EPYC).", "search for sites and paths on the learned potential PET-MAD-S v1.6.0 (81 atoms): 452 s on 8 vCPUs (AMD EPYC).", "r²SCAN+rVV10 single points that steer the search in the DFT code, 14 runs (81 atoms): 149 to 761 s each on 16 vCPUs (AMD EPYC, AMD EPYC 9755, AMD EPYC 9R45, Intel Xeon, Intel Xeon 6975P-C).", "search for sites and paths on the learned potential PET-MAD-S v1.6.0, corrected to the DFT points so far (81 atoms): 3,000 s on 8 vCPUs (AMD EPYC).", "search for sites and paths on the learned potential PET-MAD-S v1.6.0, corrected to the DFT points so far, 22 runs (81 atoms): 918 to 4,596 s each on 16 vCPUs (AMD EPYC, Intel Xeon).", "r²SCAN+rVV10 points that settle a minimum, and its search for lower states, in the DFT code, 6 runs (81 atoms): 630 to 1,935 s each on 16 vCPUs (AMD EPYC, Intel Xeon, Intel Xeon 6975P-C).", "r²SCAN+rVV10 points that settle a saddle, and its search for lower states, in the DFT code, 4 runs (81 atoms): 720 to 3,108 s each on 16 vCPUs (AMD EPYC, Intel Xeon).", "r²SCAN+rVV10 single point of a clean slab, with the search for lower states, in the DFT code (80 atoms): 449 s on 16 vCPUs (AMD EPYC).", "r²SCAN+rVV10 states of a free atom in the DFT code (1 atoms): 40 s on 8 vCPUs (AMD EPYC).", "PBEsol relaxation of a bulk metal in the DFT code (1 atoms): 7 s on 8 vCPUs (AMD EPYC).", "PBEsol relaxation of a clean slab, 2 runs (80 atoms): 44 to 242 s each on 16 vCPUs (AMD EPYC, Intel Xeon).", "PBEsol single point of a clean slab, with the search for lower states, in the DFT code (80 atoms): 271 s on 16 vCPUs (Intel Xeon).", "PBEsol states of a free atom in the DFT code (1 atoms): 14 s on 8 vCPUs (AMD EPYC).", "PBEsol points that settle a saddle, and its search for lower states, in the DFT code, 8 runs (81 atoms): 237 to 1,132 s each on 16 vCPUs (AMD EPYC, AMD EPYC 9755, Intel Xeon).", "PBEsol points that settle a minimum, and its search for lower states, in the DFT code, 6 runs (81 atoms): 285 to 933 s each on 16 vCPUs (AMD EPYC, Intel Xeon, Intel Xeon 6975P-C).", "PBEsol single points that steer the search in the DFT code, 5 runs (81 atoms): 76 to 246 s each on 16 vCPUs (AMD EPYC, AMD EPYC 9755, Intel Xeon).", "RPBE relaxation of a bulk metal in the DFT code (1 atoms): 6 s on 8 vCPUs (AMD EPYC).", "RPBE relaxation of a clean slab, 2 runs (80 atoms): 32 to 380 s each on 16 vCPUs (AMD EPYC).", "RPBE single point of a clean slab, with the search for lower states, in the DFT code (80 atoms): 592 s on 16 vCPUs (Intel Xeon).", "RPBE states of a free atom in the DFT code (1 atoms): 16 s on 8 vCPUs (AMD EPYC).", "RPBE points that settle a saddle, and its search for lower states, in the DFT code, 7 runs (81 atoms): 289 to 2,326 s each on 16 vCPUs (AMD EPYC, Intel Xeon).", "RPBE points that settle a minimum, and its search for lower states, in the DFT code, 5 runs (81 atoms): 693 to 1,188 s each on 16 vCPUs (AMD EPYC, Intel Xeon, Intel Xeon 6975P-C).", "RPBE single points that steer the search in the DFT code, 8 runs (81 atoms): 108 to 333 s each on 16 vCPUs (AMD EPYC, AMD EPYC 9755, Intel Xeon).", "RPBE points that settle a minimum, and its search for lower states, in the DFT code (81 atoms): 45 s on one H100.", "RPBE points that settle a saddle, and its search for lower states, in the DFT code, 4 runs (81 atoms): 49 to 100 s each on one H100.", "RPBE single points that steer the search in the DFT code (81 atoms): 15 s on one H100.", "r²SCAN+rVV10 relaxation of a clean slab (80 atoms): 16 s on one H100.", "r²SCAN+rVV10 single point of a clean slab, with the search for lower states, in the DFT code (80 atoms): 43 s on one H100.", "PBEsol relaxation of a clean slab (80 atoms): 20 s on one H100.", "PBEsol single point of a clean slab, with the search for lower states, in the DFT code (80 atoms): 25 s on one H100.", "RPBE relaxation of a clean slab (80 atoms): 19 s on one H100.", "RPBE single point of a clean slab, with the search for lower states, in the DFT code (80 atoms): 31 s on one H100."]}